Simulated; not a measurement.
{"formula": "SrMn2O4", "space_group": "Pmmn", "property": "relaxed structure and formation energy", "method": {"name": "r²SCAN+U (U = 1.7 eV on Mn)", "program": "dft", "known_error": "On oxides and halides with a U in our tests, it missed measured formation enthalpies by 0.03 eV per atom and volumes by 1% on average. Its competing phases and elements may have used any of our builds. Put on one zero, their energies agreed within 0.13 meV per atom in nine of ten, but about one magnetic run in fifty ended in another state."}, "notes": ["The hull is built from a list of measured and predicted phases of these elements, in the same method. Most of those were relaxed by a learned potential and then loosely by DFT, which in a few left the potential's cell as it was.", "The energies of the metals with a U, and of O₂, F₂ and Cl₂, each have a shift that is fitted to measured formation enthalpies.", "A label such as Sr1 counts that element's sites, in the structure's order.", "The formation energy is relative to fcc Sr (ferromagnetic in r²SCAN, unlike the real metal; the moments lower that metal by about 8 meV per Sr atom), Mn's fitted energy and O₂'s fitted energy.", "In our tests on oxides, the gap in r²SCAN with a U missed measured ones by 0.5 eV on average, and was about as often too wide as too narrow.", "r²SCAN+U can choose the wrong magnetic order, or give one to a crystal that really has none."], "caution": "Some of these results are doubtful; see the notes after them.", "structure": {"origin_choice": 2, "cell": {"a": 5.649, "b": 11.562, "c": 5.702}, "sites": [["Sr", "2a", 0.25, 0.25, 0.1733], ["Sr", "2b", 0.25, 0.75, 0.3928], ["Mn", "4c", 0, 0, 0], ["Mn", "4e", 0.25, 0.0099, 0.5227], ["O", "4e", 0.25, 0.0941, 0.8715], ["O", "4e", 0.25, 0.5905, 0.1235], ["O", "8g", 0.0012, 0.5983, 0.6166]], "relaxed_in": "r²SCAN+U (U = 1.7 eV on Mn)", "before_relaxation": {"source": "a guess, made by putting other elements into another crystal's structure, and relaxing or resizing it with learned potentials", "space_group": "Pmmn", "origin_choice": 2, "cell": {"a": 5.901, "b": 11.628, "c": 5.263}, "sites": [["Sr", "2a", 0.25, 0.25, 0.1699], ["Sr", "2b", 0.25, 0.75, 0.4229], ["Mn", "4c", 0, 0, 0], ["Mn", "4e", 0.25, 0.0098, 0.5102], ["O", "4e", 0.25, 0.087, 0.8482], ["O", "4e", 0.25, 0.5753, 0.1647], ["O", "8g", 0.0029, 0.5991, 0.6435]]}}, "values": {"formation_energy_eV_per_atom": -2.404, "energy_above_hull_meV_per_atom": 9, "band_gap_eV": 2.11, "gap_is_direct": true, "least_direct_gap_eV": 2.11, "density_g_per_cm3": 4.66, "volume_Å3_per_atom": 13.3, "magnetic_order": "antiferromagnetic", "kind_of_order_is_decided_in_this_method": true, "net_moment_μB_per_formula_unit": 0.0, "dimensions_of_bonding": 3, "is_polar": false, "nearest_neighbours_Å": {"Mn–O": 1.89, "Sr–O": 2.4}, "neighbours": {"Sr1 and Sr2": "6 O at 2.40 to 2.58 Å [distorted SrO₆ trigonal prism]", "Mn1": "6 O (2 at 1.89, 2 at 1.93 and 2 at 2.46 Å) [MnO₆ octahedron, uneven bonds, angles 85 to 95°]", "Mn2": "6 O (4 at 1.92 to 1.96, 1 at 2.21 and 1 at 2.56 Å) [MnO₆ octahedron, uneven bonds, angles 83 to 98°]", "O1": "3 Mn (2 at 1.93 and 1 at 2.21 Å, the nearest two 94° apart) and 1 Sr at 2.49 Å", "O2": "3 Mn (2 at 1.89 and 1 at 2.56 Å, the nearest two 96° apart) and 1 Sr at 2.40 Å", "O3": "3 Mn (1 at 1.92, 1 at 1.96 and 1 at 2.46 Å, the nearest two 94° apart) and 2 Sr at 2.55 and 2.58 Å"}, "shortest_distances_of_other_pairs_Å": {"Mn–Mn": 2.82, "Sr–Mn": 3.1, "Sr–Sr": 3.75}, "lowest_mixture_of_other_formulas": [{"formula": "Sr2Mn2O5", "space_group": "Pbam", "share_of_atoms": 0.429, "formation_energy_eV_per_atom": -2.611, "structure_is_from": "the Materials Project"}, {"formula": "Mn3O4", "space_group": "I4_1/amd", "share_of_atoms": 0.333, "formation_energy_eV_per_atom": -2.061}, {"formula": "SrMnO3", "space_group": "C222_1", "share_of_atoms": 0.238, "formation_energy_eV_per_atom": -2.551, "structure_is_from": "the Materials Project"}], "energy_above_that_mixture_meV_per_atom": 9}, "notes_on_the_results": {"notes": ["DFT reaches this structure both by itself and after a learned potential has taken the relaxation's first steps. No distortion of lower symmetry was looked for, except any that an order of spins or orbitals brings, so the crystal may be unstable against one.", "Through its 6 O, Sr1 shares edges with 2 Sr and 6 Mn, and corners with 6 Mn. Through its 6 O, Sr2 shares faces with 2 Mn, edges with 2 Sr, and corners with 12 Mn. Through its 6 O, Mn1 shares edges with 2 Sr and 6 Mn, and corners with 4 Sr. Through its 6 O, Mn2 shares a face with 1 Sr, edges with 1 Sr and 6 Mn, and corners with 5 Sr.", "Another structure of this formula, one built by analogy in space group Pbcm, lies 3 meV per atom below the crystal, which counts as a tie, and its volume is about 10% smaller.", "In its magnetic order, a distortion shifts atoms by up to 0.09 Å, which is averaged out in the structure that is given. Before that averaging, Mn1 has 6 O (4 at 1.89 to 1.93 and 2 at 2.41 to 2.52 Å).", "Occupations of the d shells' natural orbitals, out of 1 for each spin, with U = 1.7 eV on Mn: Mn1, majority 1.00, 0.99 × 2, 0.98, 0.47 and minority 0.27, 0.12, 0.10, 0.09, 0.07; Mn2, majority 1.00 × 2, 0.99, 0.98, 0.46 and minority 0.26, 0.14, 0.09, 0.08, 0.07.", "The electrons with a U may settle in several states, and this is the lowest that a search found in this cell.", "The band gap is direct, at the zone-boundary point k = (0.5, 0, 0). The conduction bands are as low at a point near k = (0.5, 0, 0.22), to within 0.01 eV. Here k is in the reciprocal axes of the conventional cell."]}, "run_times": {"relaxation_and_ground_state": ["The learned potential PET-OMat, first guess at the structure, which DFT may not use (28 atoms): 8 s on 4 vCPUs (AMD EPYC).", "r²SCAN+U single point, 13 runs (28 atoms, spin-polarised): from 20 s (24 k-points, light settings) to 60 s (24 k-points) on 4 vCPUs (AMD EPYC), summing to 7.7 min.", "r²SCAN+U single point, 52 runs (spin-polarised): from 10 s (28 atoms, 24 k-points, light settings) to 51 s (28 atoms, 120 k-points) on 16 vCPUs (AMD EPYC), summing to 15 min.", "r²SCAN+U search for the lowest filling of the orbitals, 5 runs (28 atoms, 8 k-points, spin-polarised, light settings): 29 s to 7.3 min each on 4 vCPUs (AMD EPYC), summing to 12 min.", "r²SCAN+U relaxation, 8 runs (spin-polarised): from 7 s (28 atoms, 18 k-points, 2 steps) to 50 s (28 atoms, 48 k-points, 9 steps) on 16 vCPUs (AMD EPYC), summing to 3.9 min.", "r²SCAN+U single point with band energies, 2 runs (28 atoms, 120 k-points, spin-polarised): 53 s (bands at 15 k-points) and 55 s (bands at 78 k-points) on 16 vCPUs (AMD EPYC).", "Together these used 6.8 vCPU-hours."]}}